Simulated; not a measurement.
{"formula": "Cu3Sn", "space_group": "Cmcm", "property": "relaxed structure and ground state", "method": {"name": "OFR2", "program": "VASP 6.6.1", "in_general": "The crystal is relaxed with density functional theory in VASP, a plane-wave PAW code, using OFR2, a meta-GGA functional that takes the density's Laplacian in place of the orbitals' kinetic energy, with spin. DFT starts from a learned potential's guess (PET-MAD or PET-OMat) where that lies near the starting structure, and from the starting structure too where the guess goes far. A few collinear magnetic orders are tried wherever a moment survives, and the relaxation keeps the starting symmetry unless such an order lowers it. All this is at 0 K, for perfectly ordered crystals, without zero-point energy, spin–orbit coupling, a Hubbard U or long-range dispersion forces. VASP gives the energies, forces and stresses, and our own optimiser moves the atoms and the cell, with the stress corrected for the finite cutoff. In our tests 14 of 17 magnets with up to four atoms gave a result, for 4 to 38 core-hours each, and most larger ones hadn't after three hours on 16 CPUs. Its stress missed its energy's slope by enough to move the volumes of elemental H, Mn and Fe by 4 to 5%, and its forces on Zr were noisy by up to 0.08 eV/Å. Two elements that it doesn't take here converged in it to energies that seem too low by over 0.1 eV per atom, and a compound could do the same.", "caveats": ["In our tests this functional took one or more elements, which it isn't run on, to energies that seem too low by over 0.1 eV per atom. A compound could do the same."]}, "structure": {"cell": {"a": 5.449, "b": 47.722, "c": 4.256}, "sites": [["Cu", "4c", 0, 0.03, 0.25], ["Cu", "4c", 0, 0.1291, 0.25], ["Cu", "4c", 0, 0.2295, 0.25], ["Cu", "4c", 0, 0.3297, 0.25], ["Cu", "4c", 0, 0.4305, 0.25], ["Cu", "8g", 0.2365, 0.9844, 0.25], ["Cu", "8g", 0.2438, 0.5843, 0.25], ["Cu", "8g", 0.2459, 0.6845, 0.25], ["Cu", "8g", 0.2462, 0.7846, 0.25], ["Cu", "8g", 0.2484, 0.8847, 0.25], ["Sn", "4c", 0, 0.534, 0.25], ["Sn", "4c", 0, 0.6344, 0.25], ["Sn", "4c", 0, 0.7344, 0.25], ["Sn", "4c", 0, 0.8345, 0.25], ["Sn", "4c", 0, 0.9338, 0.25]], "relaxed_in": "OFR2", "starting_structure": "a measured one from the Crystallography Open Database", "before_relaxation": {"space_group": "Cmcm", "cell": {"a": 5.52, "b": 47.79, "c": 4.333}, "sites": [["Cu", "4c", 0, 0.0309, 0.25], ["Cu", "4c", 0, 0.1304, 0.25], ["Cu", "4c", 0, 0.2308, 0.25], ["Cu", "4c", 0, 0.3308, 0.25], ["Cu", "4c", 0, 0.4314, 0.25], ["Cu", "8g", 0.2385, 0.984, 0.25], ["Cu", "8g", 0.2466, 0.5841, 0.25], ["Cu", "8g", 0.2474, 0.6843, 0.25], ["Cu", "8g", 0.248, 0.784, 0.25], ["Cu", "8g", 0.2489, 0.8838, 0.25], ["Sn", "4c", 0, 0.5338, 0.25], ["Sn", "4c", 0, 0.6338, 0.25], ["Sn", "4c", 0, 0.7339, 0.25], ["Sn", "4c", 0, 0.8337, 0.25], ["Sn", "4c", 0, 0.9332, 0.25]]}}, "values": {"volume_Å3_per_atom": 13.83, "density_g_per_cm3": 9.28, "formation_energy_eV_per_atom": 0.017, "band_gap_eV": 0.0, "magnetic_order": "none"}, "measured": ["Measured at 293 K: a = 5.520 Å, b = 47.790 Å and c = 4.333 Å (Müller and Lidin, Acta Crystallographica B, 2014; COD 2310774). The relaxed volume is 3.2% smaller. In the measured cell, the relaxed fractional coordinates put every atom within 0.07 Å of its measured place."], "notes_on_the_results": {"notes": ["Relaxed Cu₃Sn: space group Cmcm, 40 atoms in the primitive cell, 13.83 Å³ per atom, 9.28 g/cm³", "Neighbours: Cu1, Cu3 and Cu4 have 8 Cu (6 at 2.53 to 2.60 and 2 at 2.94 to 2.97 Å) and 4 Sn at 2.73 to 2.74 Å [anticuboctahedron]. Cu2 and Cu5 have 8 Cu (6 at 2.55 to 2.61 and 2 at 2.95 to 2.99 Å) and 4 Sn at 2.72 to 2.75 Å [anticuboctahedron]. Cu6, Cu7, Cu8, Cu9 and Cu10 have 8 Cu at 2.53 to 2.99 Å and 4 Sn at 2.69 to 2.77 Å [anticuboctahedron]. Sn1, Sn2, Sn3, Sn4 and Sn5 have 12 Cu at 2.69 to 2.77 Å [anticuboctahedron]. The shortest Sn–Sn distance is 3.76 Å.", "Formation energy: 0.017 eV per atom, from fcc Cu (space group Fm-3m) and grey Sn (space group Fd-3m).", "Magnetism: no moments. No lower state came from starting with parallel spins.", "Band gap (OFR2): none, so it is a metal. The density of states at the Fermi level, averaged over about 0.1 eV, is 0.27 per eV per atom."]}, "run_times": {"this_calculation": ["The learned potential PET-MAD, first guess at the structure, which DFT may not use (40 atoms): 15 s on 4 vCPUs (Intel Xeon).", "VASP, OFR2 single point, 4 runs (40 atoms): from 16 min (56 k-points, light settings) to 55 min (56 k-points, spin-polarised, light settings) on 16 vCPUs, summing to 2.2 h.", "The learned potential PET-OMat, finite-difference Hessian to precondition DFT's relaxation, 2 runs (40 atoms): 12 s each on 4 vCPUs (AMD EPYC).", "VASP, OFR2 relaxation, 2 runs (40 atoms, 4 steps): 49 min (49 k-points) and 50 min (90 k-points) on 32 vCPUs.", "VASP, OFR2 single point with band energies (40 atoms, 84 k-points, bands at 65 k-points): 44 min on 32 vCPUs (AMD EPYC).", "Together these used 113 vCPU-hours."]}}